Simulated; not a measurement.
{"formula": "Sc3RhC4", "space_group": "C2/m", "property": "Seebeck coefficient against doping and temperature", "of": {"carriers": "electrons"}, "method": {"name": "Boltzmann equation at a constant relaxation time, on r²SCAN's bands with spin–orbit coupling", "program": "The DFT code and BoltzTraP2 26.3.1", "known_error": "In our tests on six undoped semimetals at 300 K, it had the wrong sign in four, and missed the measured coefficients by 9 to 177 μV/K. In later tests with the DFT code on ScAs and WSi₂, whose bands overlap by over 1 eV, it had the right signs, and missed their small coefficients by up to 7 μV/K. Our only test on a doped crystal whose bands overlap by over 0.1 eV in r²SCAN was Cu₃SbSe₄, which is really a semiconductor, and there it missed measured coefficients by up to 340 μV/K."}, "notes": ["BoltzTraP2 interpolated the bands from 612 k-points that symmetry leaves distinct, and misses further points near the edges by about 11 meV.", "Each mass is that of one parabolic band with as many electrons and the same conductivity or Seebeck coefficient. Those are of the electrons alone, and count the undoped crystal's own among them.", "The values without an axis are for grains of all orientations side by side. In so low a symmetry the axes are the conductivity's principal ones, which are found anew at each doping and temperature.", "While one sign of carrier conducts, the coefficient depends on how the relaxation time changes with energy, and not on its length. The second set of values has scattering in proportion to the density of states, which in doped crystals missed measurements by more, nearly always falling short, and sometimes had the wrong sign. Among undoped semimetals it had the measured sign in CoSi, NbP, NbAs, TaAs and ScAs, but on r²SCAN's bands not in Fe₂VAl.", "Doping only moves the Fermi level in the static crystal's bands, which is crude at 10²¹ per cm³. Phonon drag and polarons are left out, and whether the crystal can be so doped or so heated isn't calculated."], "caution": "Some of these results are doubtful; see the notes after them.", "structure": {"cell": {"a": 5.606, "b": 12.25, "c": 5.605, "beta": 105.58}, "sites": [["Sc", "4g", 0, 0.1886, 0], ["Sc", "4h", 0, 0.3103, 0.5], ["Sc", "4i", 0.2399, 0, 0.7605], ["Rh", "4i", 0.2705, 0, 0.2708], ["C", "8j", 0.0785, 0.1286, 0.418], ["C", "8j", 0.0817, 0.3708, 0.9216]], "relaxed_in": "r²SCAN", "starting_structure": "a measured one from the Crystallography Open Database"}, "values": {"net_doping_per_cm3": [1e+18, 1e+19, 1e+20, 1e+21], "seebeck_coefficient_microvolt_per_K": {"300 K": [17, 17, 15, -13], "600 K": [19, 19, 16, -9], "900 K": [20, 20, 18, -1]}, "seebeck_coefficient_with_scattering_by_density_of_states_microvolt_per_K": {"300 K": [-33, -33, -33, -18], "600 K": [-34, -34, -34, -27], "900 K": [-29, -29, -28, -25]}, "seebeck_coefficient_by_axis_microvolt_per_K": {"best conducting": {"300 K": [14, 13, 12, -6], "600 K": [20, 20, 18, -2], "900 K": [23, 23, 22, 7]}, "second": {"300 K": [33, 32, 29, -33], "600 K": [22, 22, 18, -27], "900 K": [15, 15, 12, -17]}, "third": {"300 K": [2, 2, 1, -6], "600 K": [10, 10, 9, 0], "900 K": [20, 20, 19, 10]}}, "conductivity_over_relaxation_time_1e18_per_ohm_m_s": {"300 K": [73, 72, 72, 71], "600 K": [80, 80, 80, 80], "900 K": [90, 90, 89, 88]}, "conductivity_over_relaxation_time_by_axis_1e18_per_ohm_m_s": {"best conducting": {"300 K": [120, 120, 120, 120], "600 K": [130, 130, 130, 130], "900 K": [140, 140, 140, 140]}, "second": {"300 K": [60, 60, 58, 59], "600 K": [72, 72, 72, 75], "900 K": [87, 87, 87, 89]}, "third": {"300 K": [35, 35, 35, 37], "600 K": [37, 37, 37, 37], "900 K": [39, 39, 39, 38]}}, "undoped_seebeck_coefficient_microvolt_per_K": {"300 K": 17, "600 K": 19, "900 K": 20}, "undoped_seebeck_coefficient_with_scattering_by_density_of_states_microvolt_per_K": {"300 K": -33, "600 K": -34, "900 K": -29}, "undoped_seebeck_coefficient_by_axis_microvolt_per_K": {"best conducting": {"300 K": 14, "600 K": 20, "900 K": 23}, "second": {"300 K": 33, "600 K": 22, "900 K": 15}, "third": {"300 K": 2, "600 K": 10, "900 K": 20}}, "undoped_conductivity_over_relaxation_time_1e18_per_ohm_m_s": {"300 K": 73, "600 K": 80, "900 K": 90}, "undoped_conductivity_over_relaxation_time_by_axis_1e18_per_ohm_m_s": {"best conducting": {"300 K": 120, "600 K": 130, "900 K": 140}, "second": {"300 K": 60, "600 K": 72, "900 K": 87}, "third": {"300 K": 35, "600 K": 37, "900 K": 39}}, "undoped_carriers_of_each_sign_per_cm3": {"300 K": 6.7e+20, "600 K": 8.6e+20, "900 K": 1.1e+21}, "fermi_level_above_the_conduction_band_bottom_eV": {"300 K": [0.17, 0.17, 0.17, 0.25], "600 K": [0.18, 0.18, 0.19, 0.25], "900 K": [0.2, 0.2, 0.2, 0.26]}, "conductivity_mass_in_electron_masses": {"300 K": [0.59, 0.59, 0.59, 0.6], "600 K": [0.62, 0.62, 0.62, 0.65], "900 K": [0.7, 0.7, 0.7, 0.74]}, "seebeck_mass_in_electron_masses": {"300 K": [1.8, 1.8, 1.8, 1.7], "600 K": [1.7, 1.7, 1.6, 1.5], "900 K": [1.5, 1.5, 1.5, 1.4]}, "highest_power_factor_over_relaxation_time_1e10_W_per_m_K2_s": {"300 K": 1.3, "600 K": 0.69, "900 K": 0.0024}, "doping_at_that_power_factor_per_cm3": {"300 K": 1e+21, "600 K": 1e+21, "900 K": 1e+21}, "seebeck_coefficient_at_that_power_factor_microvolt_per_K": {"300 K": -13, "600 K": -9, "900 K": -1}, "overlap_of_these_bands_eV": 0.41}, "ground_state": {"method": "r²SCAN", "program": "dft", "energy_above_hull_meV_per_atom": 0, "magnetic_order": "none"}, "notes_on_the_results": {"notes": ["The undoped crystal's own electrons and holes change the coefficient by 10 μV/K or more up to 10²¹ per cm³ at 300 K, up to 10²¹ at 600 K and up to 10²¹ at 900 K, and the second set's often at heavier doping and lower temperature too. Those values, of which some even have their sign reversed, hang on the overlap, and on giving electrons and holes the same relaxation time. r²SCAN can close a real gap.", "The bands have an overlap of 0.41 eV, against an overlap of 0.43 eV without spin–orbit coupling. A narrow gap or an overlap can change much with the method, and these results with it.", "Within 0.3 eV of their bottom, the conduction bands have minima at the zone-boundary point k = (0, 1, 0) (one valley) and at a point near k = (0.4, 0.04, 0.04) (2 valleys, 0.23 eV higher). Here k is in the reciprocal axes of the conventional cell. Valleys with a barrier of under 15 meV between them count as one.", "If the real crystal has a gap, even HSE06 may leave it too narrow or closed, since the structure was relaxed without one, which can move the bonds that set it.", "The undoped values hang on the overlap, and the coefficient above all on the assumption that electrons and holes have the same relaxation time. At 300, 600 and 900 K the two sets disagree even in its sign, so the bands alone don't settle it.", "The highest power factor is sought among the dopings of 10¹⁷ to 10²¹ per cm³ that give the coefficient the carriers' own sign, and leave the Fermi level within 0.5 eV of the overlap. At 300, 600 and 900 K it is still rising at one of those limits. At 300, 600 and 900 K its coefficient is under 100 μV/K in size, so the carriers' own conduction of heat would leave a poor thermoelectric."]}, "run_times": {"this_property": ["r²SCAN+SOC single point with band energies, 4 runs (16 atoms, 288 k-points): from 46 s (bands at 77 k-points) to 97 s (bands at 271 k-points) on 16 vCPUs (AMD EPYC), summing to 4.3 min.", "BoltzTraP2, band interpolation and Boltzmann transport (16 atoms, 11 bands, 612 irreducible k-points): 9 s on 4 vCPUs (AMD EPYC).", "BoltzTraP2, band interpolation and search for valleys (16 atoms, 11 bands, 612 irreducible k-points): 6 s on 4 vCPUs (AMD EPYC).", "Together these used 71 vCPU-minutes."]}}